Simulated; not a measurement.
{"formula": "Zr3MnAl3Si2", "space_group": "P-62m", "property": "relaxed structure and formation energy", "method": {"name": "r²SCAN", "program": "dft", "known_error": "On magnetic metals in our tests, it missed measured formation enthalpies by 0.08 eV per atom and volumes by 2% on average. Its competing phases and elements may have used any of our builds. Put on one zero, their energies agreed within 0.13 meV per atom in nine of ten, but about one magnetic run in fifty ended in another state."}, "notes": ["A learned potential took the relaxation's first steps, and DFT finished it. No distortion of lower symmetry was looked for, except any that an order of spins or orbitals brings, so the crystal may be unstable against one.", "The hull is built from a list of measured and predicted phases of these elements, in the same method. Most of those were relaxed by a learned potential and then loosely by DFT, which in a few left the potential's cell as it was.", "In our tests the cohesive energies of 22 transition metals missed by 0.4 eV per atom on average, and a compound carries its elements' errors in proportion.", "The states at the Fermi level are averaged over about 0.1 eV.", "Our list of phases has no other structure of this formula, so none was compared.", "r²SCAN can give a metal moments that are too large, or that the real one lacks, and can choose the wrong order."], "caution": "Some of these results are doubtful; see the notes after them.", "structure": {"cell": {"a": 6.639, "c": 3.966}, "sites": [["Zr", "3f", 0.4191, 0, 0], ["Mn", "1a", 0, 0, 0], ["Al", "3g", 0.7601, 0, 0.5], ["Si", "2d", "1/3", "2/3", 0.5]], "relaxed_in": "r²SCAN", "before_relaxation": {"source": "a calculated one from the Alexandria database", "space_group": "P-62m", "cell": {"a": 6.616, "c": 3.99}, "sites": [["Zr", "3f", 0.4055, 0, 0], ["Mn", "1a", 0, 0, 0], ["Al", "3g", 0.7657, 0, 0.5], ["Si", "2d", "1/3", "2/3", 0.5]]}}, "values": {"formation_energy_eV_per_atom": -0.613, "energy_above_hull_meV_per_atom": 98, "cohesive_energy_eV_per_atom": 5.1, "band_gap_eV": 0.0, "states_at_fermi_level_per_eV_per_atom": 0.7, "unenhanced_sommerfeld_coefficient_mJ_per_K2_per_mol_of_atoms": 1.65, "density_g_per_cm3": 5.11, "volume_Å3_per_atom": 16.82, "magnetic_order": "antiferromagnetic", "kind_of_order_is_decided_in_this_method": true, "net_moment_μB_per_formula_unit": 0.0, "dimensions_of_bonding": 3, "is_polar": false, "nearest_neighbours_Å": {"Mn–Al": 2.54, "Al–Si": 2.58, "Zr–Mn": 2.78}, "neighbours": {"Zr": "1 Mn at 2.78 Å, 4 Si at 2.81 Å, 6 Al (2 at 3.01 and 4 at 3.13 Å) and 4 Zr at 3.45 Å", "Mn": "6 Al at 2.54 Å and 3 Zr at 2.78 Å", "Al": "2 Mn at 2.54 Å, 2 Si at 2.58 Å, 2 Al at 2.76 Å and 6 Zr (2 at 3.01 and 4 at 3.13 Å)", "Si": "3 Al at 2.58 Å and 6 Zr at 2.81 Å"}, "shortest_distances_of_other_pairs_Å": {"Si–Si": 3.83, "Mn–Mn": 3.97}, "lowest_mixture_of_other_formulas": [{"formula": "ZrSi", "space_group": "Cmcm", "share_of_atoms": 0.37, "formation_energy_eV_per_atom": -0.98, "structure_is_from": "the Materials Project"}, {"formula": "ZrMn2Al5", "space_group": "I4/mmm", "share_of_atoms": 0.296, "formation_energy_eV_per_atom": -0.431, "structure_is_by_analogy": true}, {"formula": "ZrAl2", "space_group": "P6_3/mmc", "share_of_atoms": 0.222, "formation_energy_eV_per_atom": -0.607, "structure_is_from": "the Materials Project"}, {"formula": "ZrMnSi", "space_group": "Pnma", "share_of_atoms": 0.111, "formation_energy_eV_per_atom": -0.768, "structure_is_from": "the Materials Project"}], "energy_above_that_mixture_meV_per_atom": 98}, "notes_on_the_results": {"notes": ["The formation energy is relative to ω-Zr (lower in r²SCAN than its usual form), antiferromagnetic δ-Mn (lower in r²SCAN than its usual form), fcc Al and diamond Si.", "A non-collinear magnetic order, of which none was calculated, is likely to be lower.", "In its magnetic order, a distortion shifts atoms by up to 0.01 Å, which is averaged out in the structure that is given."]}, "run_times": {"relaxation_and_ground_state": ["The learned potential PET-OMat, first guess at the structure, which DFT may not use (9 atoms): 10 s on 4 vCPUs (AMD EPYC).", "r²SCAN single point, 13 runs: from 11 s (9 atoms, 243 k-points, light settings) to 49 s (9 atoms, 832 k-points, spin-polarised) on 4 vCPUs, summing to 4.7 min.", "r²SCAN single point, 6 runs (18 atoms, spin-polarised): from 8 s (162 k-points, light settings) to 21 s (384 k-points) on 16 vCPUs (AMD EPYC), summing to 74 s.", "r²SCAN relaxation, 3 runs (spin-polarised): from 14 s (9 atoms, 360 k-points, 5 steps) to 23 s (18 atoms, 144 k-points, 5 steps) on 16 vCPUs (AMD EPYC), summing to 52 s.", "r²SCAN relaxation (9 atoms, 360 k-points, 5 steps): 28 s on 4 vCPUs (Intel Xeon).", "r²SCAN single point with band energies (18 atoms, 384 k-points, bands at 139 k-points, spin-polarised): 57 s on 16 vCPUs (AMD EPYC).", "Together these used 70 vCPU-minutes."]}}